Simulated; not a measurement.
{"conductor": "Cu (fcc)", "grain_boundary": "asymmetric 52.2° boundary (3 -4 0)/(2 -11 10) (Σ75)", "guest": "F", "series": ["One F atom in each repeat of the asymmetric 52.2° boundary (3 -4 0)/(2 -11 10) (Σ75) of Cu (fcc)"], "method_of_the_energies": "Plane-wave PAW DFT in our DFT code, at 0 K, without vibrations or spin–orbit coupling. The periodic cell has 251 atoms, and two boundaries about 15 Å apart, which an inversion makes alike. r²SCAN relaxed its atoms (to 0.015 eV/Å, on a coarser mesh, and without the program's test for saddles) and its third vector. The energies are single points on a mesh of 20 k-points in the whole zone, in a single layer along the normal, with a Gaussian smearing of 0.15 eV extrapolated to none, and with the search for lower electronic states on. Those in PBEsol and RPBE are on r²SCAN's structures, scaled evenly to each method's own bulk volume. The plane waves fade out smoothly around 570 eV in r²SCAN, 510 eV in PBEsol and 510 eV in RPBE. The segregation energy is the cost of moving the guest to the boundary from the perfect crystal, so a negative one favours the boundary. In the perfect crystal the guest has the lowest of 3 forms that r²SCAN relaxed, in holes that a learned potential proposed or in an atom's place. That cell is fixed, and has 144 sites and 78 k-points. Any of the host's atoms that are gained or lost count at the bulk's energy. The clean boundary has the same cutoffs and k-points.", "method_of_the_resistance": "Landauer transmission at zero bias between two semi-infinite perfect crystals, from plane-wave PAW DFT in our DFT code, in r²SCAN, PBEsol and LAK (the meta-GGA of Lebeda, Aschebrock and Kümmel), all on one structure. The junction's potential comes from a slab of 379 atoms, with about 15 Å or more of each crystal, k-points that span 38 Å or more, a Gaussian smearing of 0.1 eV and no search for lower electronic states. Each crystal's potential comes from a bulk run of its own. The plane waves fade out smoothly around 570 eV in r²SCAN, 510 eV in PBEsol and 570 eV in LAK. The conductance per area, G, is averaged over the electrons' energies at 300 K, with the atoms at rest, and is summed over 62 inequivalent k-points in r²SCAN, on a fixed mesh of 12×10. With G₁ and G₂ the perfect crystals' ballistic conductances, the specific resistance is 1/G − (1/G₁ + 1/G₂)/2, a formula that takes the arriving electrons' directions to be randomised. 1 fΩ m² is 10⁻¹⁵ Ω m². The junction is one boundary of the periodic cell, cut midway to the next on each side, and not relaxed again. The program's second, refined self-consistent run was left out.", "structure_found_by": "The clean boundary is the lowest that r²SCAN relaxed after a search on learned potentials. The learned potential PET-MAD relaxed one F atom in each of 176 of the boundary's holes, which gave 62 unlike sites that lie within 4 Å of its plane and beside a disturbed atom. This series takes that potential's three lowest, and others spread evenly over its ranks. This one was number 45 from the lowest, and r²SCAN relaxed it, with no annealing. The guests repeat with the cell.", "tests": "For three lone O and C atoms at such boundaries in Ru and Cu, finer meshes at the boundary changed the segregation energy by at most 0.025 eV (2.5%). A finer sum over k-points, with 15 Å of each crystal in place of 11, changed the added resistance by at most 3% of itself. Thicker grains weren't tested with a guest. Without one, grains about 1.7 times as thick changed the resistance by 7% in MoSi2, by 4% in Cu and by under 2% in seven other conductors. On 15 ordered grain boundaries in 11 conductors, 25 Å of each crystal in the slab changed the resistance by at most 0.5%. As a second code, SIESTA with TBtrans repeated 21 of our smaller general boundaries and faults in PBEsol, on the same structures and by the same formula. Of those, 9 had guests, and all were drawn at random. Our DFT code's whole resistance differed from SIESTA's by a median 0.9%, and by at most 19%.", "lab_check": "We found no usable measurement of what a known amount of an impurity adds to a boundary's resistance. On elemental metals' clean boundaries this method missed its lab check, as in earlier studies, since real polycrystals resisted up to several times as much. These energies haven't been compared with measurements.", "geometry": {"chosen": "At random, from the boundaries with unlike planes on the two sides that fit a small periodic cell, are turned by over 15° and lie over 10° from a symmetric one, leaving out those near Σ3 to Σ11. It stands for a general boundary, but isn't a draw from a real film's.", "lower grain": {"plane": "(3 -4 0)", "along_x": "[4 3 1]"}, "upper grain": {"plane": "(2 -11 10)", "along_x": "[5 0 -1]"}, "disorientation_deg": 52.2, "that_smallest_equivalent_rotation's_axis_from_the_boundary's_normal_deg": 90, "sigma": 75, "largest_strain_of_either_grain_in_the_plane_percent": 0.0, "r²SCAN_lattice_constants_A": [3.576, 3.576, 3.576]}, "doubts": ["Some of these results are doubtful; see the notes after them."], "guests_per_nm2": 1.04, "segregation_energy_eV": {"r²SCAN": -0.37, "PBEsol": -0.33, "RPBE": -0.31}, "resistance": {"r²SCAN": {"specific_resistance_fOhm_m2": 0.313, "conductance_per_fOhm_m2": 0.855, "perfect_crystal's_ballistic_conductance_per_fOhm_m2": 1.17, "percent_of_channels_reflected": 26.8, "percent_that_must_reflect_for_want_of_a_channel_at_the_same_wavevector_of_this_cell": 3.0, "change_in_the_resistance_on_every_other_k_point_percent": 1.4}, "PBEsol": {"specific_resistance_fOhm_m2": 0.31, "conductance_per_fOhm_m2": 0.8579, "perfect_crystal's_ballistic_conductance_per_fOhm_m2": 1.17, "percent_of_channels_reflected": 26.6, "percent_that_must_reflect_for_want_of_a_channel_at_the_same_wavevector_of_this_cell": 3.0, "change_in_the_resistance_on_every_other_k_point_percent": 1.4}, "LAK": {"specific_resistance_fOhm_m2": 0.323, "conductance_per_fOhm_m2": 0.8474, "perfect_crystal's_ballistic_conductance_per_fOhm_m2": 1.17, "percent_of_channels_reflected": 27.3, "percent_that_must_reflect_for_want_of_a_channel_at_the_same_wavevector_of_this_cell": 3.0, "change_in_the_resistance_on_every_other_k_point_percent": 1.1}}, "its_range_across_methods_as_percent_of_their_mean": 4.0, "resistivity_that_one_such_boundary_across_a_line_every_10_nm_would_add_uOhm_cm": {"r²SCAN": 3.13, "PBEsol": 3.1, "LAK": 3.23}, "the_clean_boundary": {"r²SCAN_energy_J_m2": 0.93, "specific_resistance_fOhm_m2": {"r²SCAN": 0.196, "PBEsol": 0.195, "LAK": 0.202}}, "added_resistance": {"fOhm_m2": {"r²SCAN": 0.118, "PBEsol": 0.115, "LAK": 0.121}, "as_percent_of_the_clean": {"r²SCAN": 60.0, "PBEsol": 58.9, "LAK": 59.9}, "agreement": "Every method has the resistance rise.", "fOhm_m2_on_every_other_k_point": {"r²SCAN": 0.119, "PBEsol": 0.117, "LAK": 0.123}}, "the_boundary": {"about": "In r²SCAN, against the perfect crystal with as many atoms. An atom is disturbed if its dozen or so nearest neighbours lie, as a root mean square, over 0.25 Å from their places on either side. Those counts, the distances and the holes are of the host's atoms alone. A guest's neighbours reach to 1.25 times its shortest bond to another element, allowing for the atoms' sizes.", "guests": [{"height_over_the_boundary's_plane_A": -1.2, "neighbours_A": [["Cu", 2.13], ["Cu", 2.18], ["Cu", 2.45], ["Cu", 2.46], ["Cu", 2.6], ["Cu", 2.67]], "Voronoi_volume_A3": 12.6, "Bader_charge_e": -0.76}], "the_guest_in_the_bulk": {"sort": "in an atom's place", "neighbours_A": [["Cu", 2.24], ["Cu", 2.27], ["Cu", 2.28], ["Cu", 2.55], ["Cu", 2.57], ["Cu", 2.58], ["Cu", 2.6], ["Cu", 2.61], ["Cu", 2.62]], "Voronoi_volume_A3": 11.7, "Bader_charge_e": -0.76}, "farthest_that_a_host_atom_moved_A": 2.33, "with_the_guests": {"repeat's_area_A2": 95.9, "excess_volume_A3_per_A2": 0.36, "disturbed_atoms_per_nm2": 45.9, "thickness_of_their_layer_A": 7.5, "change_in_pairs_within_3.05_A_per_nm2": {"Cu–Cu": -21.9}, "shortest_distances_A": {"Cu–Cu": {"here": 2.28, "in_the_bulk": 2.53}}, "roomiest_hole's_distance_to_its_atoms_A": {"here": 2.32, "in_the_bulk": 1.79}}, "clean": {"repeat's_area_A2": 95.9, "excess_volume_A3_per_A2": 0.21, "disturbed_atoms_per_nm2": 38.6, "thickness_of_their_layer_A": 5.9, "change_in_pairs_within_3.05_A_per_nm2": {"Cu–Cu": -10.4}, "shortest_distances_A": {"Cu–Cu": {"here": 2.29, "in_the_bulk": 2.53}}, "roomiest_hole's_distance_to_its_atoms_A": {"here": 2.0, "in_the_bulk": 1.79}}}, "structure": {"repeat_in_the_plane_A": [[9.1162, 0.0, 0.0], [2.1037, 10.5187, 0.0]], "lower_crystal": {"fills_the_heights_below_A": -0.179, "vectors_A": [[0.7012, 3.5062, 0.0], [-8.415, 3.5062, 0.0], [-2.4544, 0.4909, 0.3576]], "atoms_A": [["Cu", 9.817, 3.506, 0.0]]}, "atoms_between_A": [["Cu", 1.412, 7.021, -0.003], ["Cu", 0.0, 0.0, 0.0], ["Cu", 0.692, 3.498, 0.003], ["Cu", 7.357, 3.987, 0.345], ["Cu", 8.072, 7.52, 0.348], ["Cu", 6.664, 0.482, 0.375], ["Cu", 5.617, 8.013, 0.713], ["Cu", 4.193, 0.972, 0.713], ["Cu", 4.901, 4.477, 0.717], ["Cu", 3.158, 8.494, 1.063], ["Cu", 1.74, 1.467, 1.077], ["Cu", 2.45, 4.974, 1.081], ["Cu", 9.113, 5.474, 1.408], ["Cu", 9.823, 8.987, 1.439], ["Cu", 8.409, 1.946, 1.452], ["Cu", 6.654, 5.965, 1.741], ["Cu", 5.952, 2.433, 1.776], ["Cu", 7.363, 9.482, 1.809], ["Cu", 4.893, 9.955, 2.137], ["Cu", 4.209, 6.456, 2.14], ["Cu", 3.489, 2.93, 2.155], ["Cu", 1.755, 6.955, 2.508], ["Cu", 1.041, 3.42, 2.519], ["Cu", 2.445, 10.443, 2.523], ["Cu", 7.708, 3.907, 2.818], ["Cu", 8.415, 7.458, 2.831], ["Cu", 7.017, 0.413, 2.913], ["Cu", 5.235, 4.401, 3.176], ["Cu", 5.959, 7.936, 3.211], ["Cu", 4.544, 0.915, 3.221], ["Cu", 3.487, 8.41, 3.575], ["Cu", 2.795, 4.906, 3.575], ["Cu", 2.087, 1.375, 3.586], ["Cu", 9.472, 5.411, 3.877], ["Cu", 10.15, 8.919, 3.978], ["Cu", 8.758, 1.864, 4.0], ["Cu", 6.994, 5.887, 4.164], ["Cu", 6.3, 2.375, 4.261], ["Cu", 7.716, 9.429, 4.342], ["Cu", 5.263, 9.869, 4.62], ["Cu", 4.549, 6.39, 4.643], ["Cu", 3.817, 2.846, 4.691], ["Cu", 2.079, 6.881, 5.017], ["Cu", 1.408, 3.349, 5.021], ["Cu", 2.761, 10.359, 5.051], ["Cu", 8.139, 3.903, 5.252], ["Cu", 8.706, 7.35, 5.284], ["Cu", 7.367, 0.372, 5.558], ["Cu", 5.55, 4.328, 5.62], ["Cu", 4.894, 0.89, 5.725], ["Cu", 6.297, 7.839, 5.745], ["Cu", 3.197, 4.811, 6.046], ["Cu", 3.843, 8.344, 6.05], ["Cu", 2.447, 1.218, 6.073], ["Cu", 10.428, 8.781, 6.492], ["Cu", 7.213, 5.721, 6.53], ["Cu", 9.221, 1.907, 6.584], ["Cu", 6.857, 2.516, 6.665], ["F", 1.352, 5.783, 6.697], ["Cu", 8.04, 9.253, 6.879], ["Cu", 5.577, 9.786, 7.102], ["Cu", 4.868, 6.323, 7.186], ["Cu", 2.117, 3.081, 7.449], ["Cu", 3.015, 10.193, 7.55], ["Cu", 4.616, 3.166, 7.587], ["Cu", 8.826, 4.253, 7.709], ["Cu", 8.676, 7.098, 7.734], ["Cu", 5.762, 0.843, 7.929], ["Cu", 2.847, 7.678, 8.146], ["Cu", 6.401, 7.994, 8.423], ["Cu", 3.15, 5.103, 8.447], ["Cu", 3.482, 1.159, 8.509], ["Cu", 8.038, 0.87, 8.517], ["Cu", 6.718, 5.607, 8.813], ["Cu", 6.963, 3.159, 8.932], ["Cu", 9.863, 8.882, 8.933], ["Cu", 1.324, 1.41, 9.215], ["Cu", 10.226, 6.261, 9.311], ["Cu", 4.369, 9.339, 9.383], ["Cu", 1.33, 3.822, 9.529], ["Cu", 4.584, 6.769, 9.654], ["Cu", 7.645, 9.803, 9.808], ["Cu", 4.92, 4.271, 9.856], ["Cu", 5.259, 1.83, 10.02], ["Cu", 8.099, 7.311, 10.124], ["Cu", 8.405, 4.806, 10.316], ["Cu", 2.146, 10.288, 10.424], ["Cu", 8.677, 2.336, 10.481], ["Cu", 2.494, 7.843, 10.585], ["Cu", 3.12, 2.782, 10.798], ["Cu", 2.82, 5.32, 10.846], ["Cu", 3.479, 0.331, 10.905], ["Cu", 5.98, 8.329, 11.002], ["Cu", 6.307, 5.84, 11.251], ["Cu", 7.016, 0.785, 11.365], ["Cu", 6.642, 3.347, 11.424], ["Cu", 9.466, 8.852, 11.471], ["Cu", 9.814, 6.35, 11.734], ["Cu", 1.386, 1.344, 11.876], ["Cu", 1.034, 3.842, 11.925], ["Cu", 3.886, 9.359, 11.975], ["Cu", 4.217, 6.868, 12.165], ["Cu", 4.537, 4.342, 12.335], ["Cu", 7.36, 9.874, 12.419], ["Cu", 4.891, 1.845, 12.436], ["Cu", 7.712, 7.379, 12.612], ["Cu", 8.048, 4.874, 12.813], ["Cu", 8.389, 2.356, 12.936], ["Cu", 10.874, 10.379, 12.937], ["Cu", 2.108, 7.897, 13.077], ["Cu", 2.445, 5.386, 13.291], ["Cu", 2.793, 2.87, 13.374], ["Cu", 3.141, 0.379, 13.44], ["Cu", 5.619, 8.402, 13.533], ["Cu", 5.948, 5.893, 13.725], ["Cu", 6.289, 3.386, 13.895], ["Cu", 6.653, 0.882, 13.928], ["Cu", 9.113, 8.916, 14.0], ["Cu", 9.458, 6.412, 14.196], ["Cu", 9.794, 3.899, 14.375], ["Cu", 1.043, 1.401, 14.419], ["Cu", 3.507, 9.427, 14.502], ["Cu", 3.851, 6.925, 14.641], ["Cu", 4.189, 4.407, 14.825], ["Cu", 4.539, 1.91, 14.935], ["Cu", 7.008, 9.942, 14.959], ["Cu", 7.359, 7.437, 15.103]], "upper_crystal": {"fills_the_heights_above_A": 15.197, "vectors_A": [[9.1162, 0.0, 0.0], [2.1037, 10.5187, 0.0], [0.3506, -2.5011, 0.1192]], "atoms_A": [["Cu", 7.351, 7.432, 15.138]]}}, "notes_on_the_results": {"doubts": ["The host has changed its form, which the added resistance includes. With the guests taken out again, r²SCAN relaxes it to 0.29 eV a repeat above the clean form, where it has 0.206 fΩ m² against the clean form's 0.196."]}, "run_times": ["relaxations of the guest in the boundary's holes, on the learned potential PET-MAD (251 atoms): 1,306 s on 32 vCPUs (AMD EPYC).", "r²SCAN relaxation of the boundary with its guest, in our DFT code (251 atoms): 832 s on 16 vCPUs (Intel Xeon).", "r²SCAN single points of the grains' perfect crystals, in our DFT code, 2 runs (1 atoms): 9 to 13 s each on one H200.", "r²SCAN relaxation of the clean boundary, in our DFT code (249 atoms): 10 s on one H200.", "relaxations of the guest in the perfect crystal's holes, on the learned potential PET-MAD (145 atoms): 173 s on 32 vCPUs (AMD EPYC).", "r²SCAN relaxation of the guest in the perfect crystal, in our DFT code, 3 runs (144 to 145 atoms): 14 to 16 s each on one H200.", "r²SCAN single point of the perfect supercell, in our DFT code, 2 runs (144 atoms): 8 to 85 s each on one H200.", "r²SCAN single point of the guest in the perfect crystal, in our DFT code (144 atoms): 121 s on one H200.", "PBEsol relaxation of the bulk, in our DFT code (1 atoms): 6 s on 16 vCPUs (AMD EPYC).", "PBEsol single point of the guest in the perfect crystal, in our DFT code (144 atoms): 52 s on one H200.", "PBEsol single point of the perfect supercell, in our DFT code (144 atoms): 35 s on one H200.", "RPBE relaxation of the bulk, in our DFT code (1 atoms): 6 s on 16 vCPUs (AMD EPYC).", "RPBE single point of the guest in the perfect crystal, in our DFT code (144 atoms): 65 s on one H200.", "RPBE single point of the perfect supercell, in our DFT code (144 atoms): 41 s on one H200.", "r²SCAN single point of the bicrystal with its guests, in our DFT code (251 atoms): 106 s on one H100.", "PBEsol single point of the bicrystal with its guests, in our DFT code (251 atoms): 41 s on one H100.", "PBEsol single points of the grains' perfect crystals, in our DFT code (1 atoms): 14 s on one H200.", "RPBE single point of the bicrystal with its guests, in our DFT code (251 atoms): 46 s on one H100.", "RPBE single points of the grains' perfect crystals, in our DFT code (1 atoms): 12 s on one H200.", "r²SCAN single point of the bicrystal, in our DFT code (249 atoms): 96 s on one H200.", "PBEsol single point of the bicrystal, in our DFT code (249 atoms): 43 s on one H200.", "RPBE single point of the bicrystal, in our DFT code (249 atoms): 45 s on one H200.", "r²SCAN transmission in our DFT code, 2 runs (378 to 379 atoms): 303 to 306 s each on one H100.", "PBEsol transmission in our DFT code (379 atoms): 245 s on one H100.", "LAK transmission in our DFT code (379 atoms): 294 s on one H100.", "r²SCAN transmission in our DFT code (378 atoms): 254 s on one H200.", "PBEsol transmission in our DFT code (378 atoms): 226 s on one H200.", "LAK transmission in our DFT code (378 atoms): 264 s on one H200.", "r²SCAN relaxation of the boundary with its guests taken out again, in our DFT code (249 atoms): 1,096 s on 16 vCPUs (AMD EPYC)."]}